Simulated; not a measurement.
{"formula": "Bi2O3", "space_group": "P-3m1", "property": "relaxed structure and formation energy", "method": {"name": "r²SCAN", "program": "dft", "known_error": "On oxides and halides in our tests, it missed measured formation enthalpies by 0.07 eV per atom and volumes by 1% on average. Its competing phases and elements may have used any of our builds. Put on one zero, their energies agreed within 0.13 meV per atom in nine of ten, but about one magnetic run in fifty ended in another state."}, "notes": ["A learned potential took the relaxation's first steps, and DFT finished it. No distortion of lower symmetry was looked for, except any that an order of spins or orbitals brings, so the crystal may be unstable against one.", "The values with spin–orbit coupling rest on a further run, with no atom moved. All the others leave it out. In our tests on four compounds of Pb, formation energies lay 0.12 eV per atom below measured enthalpies on average without the coupling, and 0.03 below with it.", "The hull is built from a list of measured and predicted phases of these elements, in the same method. Most of those were relaxed by a learned potential and then loosely by DFT, which in a few left the potential's cell as it was.", "Without spin–orbit coupling, which lowers free atoms of Tl, Pb, Bi and Po, the cohesive energy is too high.", "A label such as O1 counts that element's sites, in the structure's order.", "The formation energy is relative to rhombohedral Bi and O₂ molecules.", "The gap in r²SCAN is typically 20 to 30% too narrow, by our tests.", "With spin–orbit coupling a gap in r²SCAN is usually too narrow, so it needn't be nearer the real one than the gap without."], "caution": "Some of these results are doubtful; see the notes after them.", "values": {"formation_energy_eV_per_atom": -1.18, "energy_above_hull_meV_per_atom": 104, "cohesive_energy_eV_per_atom": 3.8, "band_gap_eV": 1.48, "gap_is_direct": false, "least_direct_gap_eV": 1.93, "density_g_per_cm3": 10.1, "volume_Å3_per_atom": 15.32, "magnetic_order": "none", "formation_energy_with_spin_orbit_eV_per_atom": -0.987, "band_gap_with_spin_orbit_eV": 1.14, "least_direct_gap_with_spin_orbit_eV": 1.62, "dimensions_of_bonding": 3, "is_polar": false, "nearest_neighbours_Å": {"Bi–O": 2.29}, "neighbours": {"Bi": "7 O (1 at 2.29, 3 at 2.35 and 3 at 2.66 Å)", "O1": "6 Bi at 2.66 Å", "O2": "4 Bi (1 at 2.29 and 3 at 2.35 Å)"}, "shortest_distances_of_other_pairs_Å": {"Bi–Bi": 3.66}, "lowest_mixture_of_other_formulas": [{"formula": "Bi25O38", "space_group": "P1", "share_of_atoms": 0.995, "formation_energy_eV_per_atom": -1.247, "structure_is_from": "the Materials Project"}, {"formula": "Bi", "share_of_atoms": 0.005}], "energy_above_that_mixture_meV_per_atom": 60}, "measured": ["Measured on Bi2O3 (P21/c): band gap 2.8 eV (approximate).", "Measured on Bi2O3 (β, tetragonal, P-421c): band gap 2.58 eV.", "Measured on Bi2O3 (phase not stated): band gap 2.8 eV (300 K, direct).", "Measured on Bi2O3 (phase not stated): band gap 2.8 eV (n-type).", "Measured on Bi2O3 (P21/c): cohesive energy 3.61 eV per atom (heats of formation).", "Measured on Bi2O3 (P21/c): cohesive energy 1735.6 kJ/mol (298.15 K, enthalpy of atomisation at 298 K).", "Measured on Bi2O3 (α (bismite), P21/c): density 9.371 g/cm³ (X-ray).", "Measured on Bi2O3 (bismite, P21/c): density 9 g/cm³.", "Measured on Bi2O3 (P21/c): formation enthalpy -577 kJ/mol, or -1.196 eV/atom (298 K).", "Measured on Bi2O3 (P21/c): formation enthalpy -573.9 kJ/mol.", "Measured on Bi2O3 (monoclinic, P21/c): formation enthalpy -574 kJ/mol (298 K).", "Measured on Bi2O3 (P-421c): volume 16.91 Å³/atom (diffraction).", "Measured on Bi2O3 (P-421c): volume 16.88 Å³/atom (diffraction)."], "structure": {"cell": {"a": 3.861, "c": 5.933}, "sites": [["Bi", "2d", "1/3", "2/3", 0.2443], ["O", "1a", 0, 0, 0], ["O", "2d", "1/3", "2/3", 0.6311]], "relaxed_in": "r²SCAN", "before_relaxation": {"source": "a calculated one from the Alexandria database", "space_group": "P-3m1", "cell": {"a": 3.881, "c": 6.025}, "sites": [["Bi", "2d", "1/3", "2/3", 0.244], ["O", "1a", 0, 0, 0], ["O", "2d", "1/3", "2/3", 0.6318]]}}, "notes_on_the_results": {"notes": ["Through its 7 O, Bi shares edges with 12 Bi, and corners with 3 Bi.", "The crystal lies 104 meV per atom above another structure of this formula, a measured one (COD 1526458) in space group P2_1/c. That structure has a formation energy of −1.284 eV per atom and 16.7 Å³ per atom, and is listed with 20 atoms in its primitive cell. On its own mesh of k-points, that structure's gap is 2.8 eV in r²SCAN.", "No moments survive from a start with parallel spins.", "The band gap is indirect, from M to L. The least direct gap lies at L."]}, "run_times": {"relaxation_and_ground_state": ["The learned potential PET-MAD, first guess at the structure, which DFT may not use (5 atoms): 11 s on 4 vCPUs (Intel Xeon).", "r²SCAN single point, 2 runs (5 atoms): 4 s (100 k-points) and 6 s (144 k-points, spin-polarised) on 4 vCPUs (Intel Xeon).", "r²SCAN relaxation, 2 runs (5 atoms): 8 s (700 k-points, 3 steps) and 9 s (144 k-points, 7 steps) on 4 vCPUs (Intel Xeon).", "r²SCAN single point with band energies, 2 runs (5 atoms, 144 k-points): 6 s (bands at 25 k-points) and 11 s (bands at 100 k-points) on 4 vCPUs (Intel Xeon).", "r²SCAN+SOC single point with band energies (5 atoms, 100 k-points, bands at 9 k-points): 6 s on 4 vCPUs (Intel Xeon).", "r²SCAN+SOC single point with band energies (5 atoms, 100 k-points, with a search for the band edges over many further k-points): 6 s on 16 vCPUs (Intel Xeon).", "Together these used 5.7 vCPU-minutes."]}}